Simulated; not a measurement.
{"formula": "La2InSn2", "space_group": "P4/mbm", "property": "orbital make-up of the electronic states", "method": {"name": "r²SCAN, with Löwdin's projections of the states", "program": "our DFT code", "known_error": "In our tests on 61 crystals, our DFT code and VASP agreed within 0.05 eV on a centre and 1 point on a share nine times in ten, but another choice of orbitals often changes a share by 10 to 60% of itself, and typically moves a centre by 0.1 eV, or by 0.3 for an early metal's d and 0.7 for a metal's p."}, "notes": ["Our DFT code projects the states on free atoms' orbitals, made orthogonal by Löwdin's method, and our own script averages over energy, so counts and shares are approximate.", "A shell's centre is the mean energy of the middle 80% of its filled states, over all its element's atoms, and its marks are the means around their 10% and 90% points. Its count includes its share of the bonds, so a formally empty shell has one too.", "Energies are from the Fermi level, and states are counted down to −12 eV, or −17 for La 5d, In 5s, In 5p, Sn 5s and Sn 5p. A shell may have gaps between its marks, so its centre is a mean and needn't be a level. Weight in a distant band can pull a mark far out, and the centre too.", "Densities of states are of both spins, and are converged to about 5%, except beside narrow peaks and in dips. Those at the Fermi level are averaged over about 0.1 eV, so beside a steep edge they take in its tail.", "The rest of the states lies in shells that aren't named, such as most elements' outer s, or in no orbital, as between the atoms. Most metals' empty p shells aren't projected on, so their neighbours' counts and shares take in part of that weight.", "The d shell of La is wide enough to take in part of the neighbours' states, so its weight in the filled states and at the Fermi level can be too high.", "The f shell of La is empty in the free atom, so its count is mixed in from other states, and its weight in the filled states and at the Fermi level depends much on the projection.", "These states are calculated without spin–orbit coupling, which would split In 5p and Sn 5p."], "caution": "The crystal's structure or ground state is in some doubt; see the notes after the results.", "values": {"filled_shells": {"La 5d": {"electrons_per_atom": 2.1, "centre_eV": -1.97, "lower_mark_eV": -6.4, "upper_mark_eV": -0.3}, "La 4f": {"electrons_per_atom": 0.1, "centre_eV": -1.37, "lower_mark_eV": -4.2, "upper_mark_eV": -0.2}, "In 5s": {"electrons_per_atom": 1.3, "centre_eV": -5.19, "lower_mark_eV": -7.7, "upper_mark_eV": -1.1}, "In 5p": {"electrons_per_atom": 1.9, "centre_eV": -2.38, "lower_mark_eV": -6.9, "upper_mark_eV": -0.7}, "Sn 5s": {"electrons_per_atom": 1.3, "centre_eV": -7.42, "lower_mark_eV": -8.8, "upper_mark_eV": -3.9}, "Sn 5p": {"electrons_per_atom": 2.7, "centre_eV": -2.3, "lower_mark_eV": -5.4, "upper_mark_eV": -0.9}}, "states_at_the_fermi_level_per_eV_per_atom": 0.55, "mean_states_per_eV_per_atom_in_ranges_from_the_fermi_level": {"−1.5 to 0 eV": 0.66, "−0.3 to 0 eV": 0.58, "0 to 0.3 eV": 0.45, "0 to 1.5 eV": 0.83}, "shares_at_the_fermi_level_percent": {"La 5d": 48, "Sn 5p": 19, "In 5s": 9, "In 5p": 9, "La 4f": 7, "Sn 5s": 3, "the rest": 4}, "states_at_the_fermi_level_per_eV_per_atom_of_its_element": {"La 5d": 0.66, "La 4f": 0.092, "In 5s": 0.26, "In 5p": 0.25, "Sn 5s": 0.047, "Sn 5p": 0.27}}, "structure": {"cell": {"a": 8.044, "c": 4.719}, "sites": [["La", "4g", 0.1769, 0.6769, 0], ["In", "2b", 0, 0, 0.5], ["Sn", "4h", 0.3729, 0.8729, 0.5]], "relaxed_in": "r²SCAN", "starting_structure": "a calculated one from the Alexandria database"}, "ground_state": {"method": "r²SCAN", "program": "our DFT code", "energy_above_hull_meV_per_atom": 51, "magnetic_order": "none"}, "notes_on_the_results": {"notes": ["Within 1.5 eV of the Fermi level the density of states, per eV and atom and averaged over about 0.1 eV, is highest (1.80) at the upper end of that range. Within 1.5 eV of the Fermi level it is lowest (0.29) at −0.55 eV.", "The remaining notes are on the crystal's structure and ground state.", "Learned potentials relaxed some other structures of this formula and put them higher, and DFT didn't calculate them, so one may still be lower."]}, "run_times": {"this_property": ["Our DFT code, r²SCAN single point with density of states (10 atoms, 200 k-points, 896-point k-mesh for the density of states): 22 s on 16 vCPUs (AMD EPYC)."]}}